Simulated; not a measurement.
{"formula": "MgRhAl4", "space_group": "Pmma", "property": "orbital make-up of the electronic states", "method": {"name": "r²SCAN, with Löwdin's projections of the states", "program": "our DFT code", "known_error": "In our tests on 61 crystals, our DFT code and VASP agreed within 0.05 eV on a centre and 1 point on a share nine times in ten, but another choice of orbitals often changes a share by 10 to 60% of itself, and typically moves a centre by 0.1 eV, or by 0.3 for an early metal's d and 0.7 for a metal's p."}, "notes": ["Our DFT code projects the states on free atoms' orbitals, made orthogonal by Löwdin's method, and our own script averages over energy, so counts and shares are approximate.", "A shell's centre is the mean energy of the middle 80% of its filled states, over all its element's atoms, and its marks are the means around their 10% and 90% points. Its count includes its share of the bonds, so a formally empty shell has one too.", "Energies are from the Fermi level, and states are counted down to −12 eV, or −17 for Al 3p. A shell may have gaps between its marks, so its centre is a mean and needn't be a level. Weight in a distant band can pull a mark far out, and the centre too.", "Densities of states are of both spins, and are converged to about 5%, except beside narrow peaks and in dips. Those at the Fermi level are averaged over about 0.1 eV, so beside a steep edge they take in its tail.", "The rest of the states lies in shells that aren't named, such as most elements' outer s, or in no orbital, as between the atoms. Most metals' empty p shells aren't projected on, so their neighbours' counts and shares take in part of that weight."], "structure": {"cell": {"a": 7.987, "b": 3.906, "c": 6.587}, "sites": [["Mg", "2e", 0.25, 0, 0.3987], ["Rh", "2e", 0.25, 0, 0.7987], ["Al", "2a", 0, 0, 0], ["Al", "2f", 0.25, 0.5, 0.0587], ["Al", "4j", 0.0598, 0.5, 0.6921]], "relaxed_in": "r²SCAN", "starting_structure": "a calculated one from the Alexandria database"}, "values": {"filled_shells": {"Rh 4d": {"electrons_per_atom": 8.6, "centre_eV": -3.49, "lower_mark_eV": -5.2, "upper_mark_eV": -1.6}, "Al 3p": {"electrons_per_atom": 2.3, "centre_eV": -3.63, "lower_mark_eV": -7.7, "upper_mark_eV": -0.7}}, "states_at_the_fermi_level_per_eV_per_atom": 0.24, "mean_states_per_eV_per_atom_in_ranges_from_the_fermi_level": {"−1.5 to 0 eV": 0.38, "−0.3 to 0 eV": 0.21, "0 to 0.3 eV": 0.23, "0 to 1.5 eV": 0.28}, "shares_at_the_fermi_level_percent": {"Al 3p": 53, "Rh 4d": 16, "the rest": 32}, "states_at_the_fermi_level_per_eV_per_atom_of_its_element": {"Rh 4d": 0.23, "Al 3p": 0.19}}, "ground_state": {"method": "r²SCAN", "program": "our DFT code", "energy_above_hull_meV_per_atom": 17, "magnetic_order": "none"}, "notes_on_the_results": {"notes": ["Within 1.5 eV of the Fermi level the density of states, per eV and atom and averaged over about 0.1 eV, is highest (0.47) at −1.05 eV. Within 1.5 eV of the Fermi level it is lowest (0.21) at −0.15 eV."]}, "run_times": {"this_property": ["Our DFT code, r²SCAN single point with density of states (12 atoms, 270 k-points, 1,530-point k-mesh for the density of states): 25 s on 16 vCPUs (Intel Xeon)."]}}